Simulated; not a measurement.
{"formula": "ScZr3O", "space_group": "Pm-3m", "property": "Bader charges", "method": {"name": "r²SCAN, with Bader's analysis of the density", "program": "our DFT code", "known_error": "In our tests on over 100 crystals, our DFT code's and VASP's mean charges of an element differed by 0.01 e in the median, and by about 0.3 e at most, in perchlorates, where our DFT code's match a calculation with all the electrons."}, "notes": ["A Bader charge is not an oxidation state: in a salt it's usually smaller, and in an alloy it also counts how the atoms share the space.", "Our own script averages the atoms' charges, and gives any maximum of the density on a bond between two like atoms of a non-metal or metalloid to those atoms.", "Electrons between the atoms, as in an electride, count as an atom's unless the density has a maximum there."], "values": {"mean_charges_e": {"Sc": 1.2, "Zr": 0.12, "O": -1.57}, "mean_basin_volumes_Å3": {"Sc": 13.2, "Zr": 23.5, "O": 10.5}}, "structure": {"cell": {"a": 4.55}, "sites": [["Sc", "1a", 0, 0, 0], ["Zr", "3c", 0, 0.5, 0.5], ["O", "1b", 0.5, 0.5, 0.5]], "relaxed_in": "r²SCAN", "starting_structure": "a calculated one from the Alexandria database"}, "ground_state": {"method": "r²SCAN", "program": "our DFT code", "energy_above_hull_meV_per_atom": 147, "magnetic_order": "none"}, "run_times": {"this_property": ["Our DFT code, r²SCAN single point with Bader charges (5 atoms, 11×11×11 k-mesh): 14 s on 4 vCPUs (Intel Xeon)."]}}